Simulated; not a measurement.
{"formula": "CaMgSe2", "space_group": "R-3m", "property": "Bader charges", "method": {"name": "r²SCAN, with Bader's analysis of the density", "program": "our DFT code", "known_error": "In our tests on over 100 crystals, our DFT code's and VASP's mean charges of an element differed by 0.01 e in the median, and by about 0.3 e at most, in perchlorates, where our DFT code's match a calculation with all the electrons."}, "notes": ["A Bader charge is not an oxidation state: in a salt it's usually smaller, and in an alloy it also counts how the atoms share the space.", "Our own script averages the atoms' charges, and gives any maximum of the density on a bond between two like atoms of a non-metal or metalloid to those atoms.", "The remaining notes are on the crystal's structure and ground state.", "The gap in r²SCAN is typically 20 to 30% too narrow, by our tests."], "structure": {"cell": {"a": 4.034, "c": 19.771}, "sites": [["Ca", "3a", 0, 0, 0], ["Mg", "3b", 0, 0, 0.5], ["Se", "6c", 0, 0, 0.2433]], "relaxed_in": "r²SCAN", "starting_structure": "a calculated one from the Alexandria database"}, "values": {"mean_charges_e": {"Ca": 1.49, "Mg": 1.69, "Se": -1.59}, "mean_basin_volumes_Å3": {"Ca": 13.5, "Mg": 6.3, "Se": 36.5}}, "ground_state": {"method": "r²SCAN", "program": "our DFT code", "energy_above_hull_meV_per_atom": 27, "magnetic_order": "none"}, "run_times": {"this_property": ["Our DFT code, r²SCAN single point with Bader charges (4 atoms, 500 k-points): 7 s on 4 vCPUs (AMD EPYC)."]}}